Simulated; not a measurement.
{"formula": "Cu5Zn8", "space_group": "I-43m", "property": "electric field gradients and quadrupole couplings", "method": {"name": "r²SCAN", "program": "dft", "known_error": "In our tests on 74 crystals, 83 quadrupole couplings of various elements lay typically 10% from the measured ones, and within 25% four times in five, though small ones can be far off."}, "notes": ["The gradients are for atoms at rest. Vzz is the tensor's principal value of largest size. A coupling is the size of eQVzz/h, for the isotope's tabulated quadrupole moment Q (Stone, IAEA, INDC(NDS)-0833, 2021). A site's number counts its element's sites in the structure's order."], "caution": "Some of these results are doubtful; see the notes after them.", "structure": {"cell": {"a": 8.737}, "sites": [["Cu", "8c", 0.1723, 0.1723, 0.1723], ["Cu", "12e", 0.356, 0, 0], ["Zn", "8c", 0.3907, 0.3907, 0.3907], ["Zn", "24g", 0.1867, 0.1867, 0.4654]], "relaxed_in": "r²SCAN", "starting_structure": "a measured one from the Crystallography Open Database"}, "values": {"sites": {"Cu1": {"Vzz_1e21_V_per_m2": 1.6, "asymmetry": 0.0, "Vzz_axis": "along ⟨111⟩", "isotope": "63Cu", "quadrupole_coupling_size_MHz": 8.52, "highest_NQR_line_MHz": 4.26}, "Cu2": {"Vzz_1e21_V_per_m2": 2.2, "asymmetry": 0.73, "Vzz_axis": "along ⟨110⟩", "isotope": "63Cu", "quadrupole_coupling_size_MHz": 11.7, "highest_NQR_line_MHz": 6.35}, "Zn1": {"Vzz_1e21_V_per_m2": 4.29, "asymmetry": 0.0, "isotope": "67Zn", "quadrupole_coupling_size_MHz": 12.7, "highest_NQR_line_MHz": 3.8}, "Zn2": {"Vzz_1e21_V_per_m2": -4.4, "asymmetry": 0.29, "isotope": "67Zn", "quadrupole_coupling_size_MHz": 13.0, "highest_NQR_line_MHz": 3.83}}}, "ground_state": {"method": "r²SCAN", "program": "dft", "energy_above_hull_meV_per_atom": 0, "magnetic_order": "none"}, "notes_on_the_results": {"notes": ["At Cu1, a coarser mesh of k-points changes the gradient by 7%.", "By Löwdin's projections, Cu1's d orbitals hold 9.81 electrons, and dxy + dx²−y² − (dxz + dyz)/2 − dz² is −0.02, with z along the axis of Vzz; Cu2's d orbitals hold 9.82 electrons, and dxy + dx²−y² − (dxz + dyz)/2 − dz² is −0.02, with z along the axis of Vzz. These counts move charge from anions to cations, so they compare only between sites with like neighbours, and to about 0.03 electron. A positive imbalance makes Vzz more positive, but uneven p orbitals, which aren't counted, often outweigh it.", "At Zn1 and Zn2, a coarser mesh of k-points may change the gradient by up to a quarter, or by 0.04 × 10²¹ V/m² where it is small."]}, "run_times": {"this_property": ["r²SCAN single point with electric field gradients (26 atoms, 7×7×7 k-mesh): 22 s on 16 vCPUs (AMD EPYC).", "r²SCAN single point with electric field gradients (26 atoms, 6×6×6 k-mesh): 61 s on 4 vCPUs (AMD EPYC).", "r²SCAN single point (26 atoms, 7×7×7 k-mesh): 35 s on 16 vCPUs (AMD EPYC).", "Together these used 19 vCPU-minutes."]}}